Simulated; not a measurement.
{"material": "amorphous B₅₀Si₅₀ oxynitride with 10% N", "nominal_atomic_percent": {"B": 18.75, "N": 6.25, "O": 56.25, "Si": 18.75}, "how_its_cells_were_made": "The learned potential PET-MAD-S 1.6 cooled 6 melts of about 96 atoms (starting temperature 3900 to 4500 K) at 110 to 120 K/ps, with its pressure corrected to DFT's, to 45% of their starting temperature, and then to 300 K in a few ps. VASP, in r²SCAN+rVV10 without spin, then relaxed each glass's atoms and volume at 0 K. Springs kept the hot anions from pairing. So fast a quench leaves more disorder than a real glass has, and the composition may really crystallise or unmix.", "caution": "Some of these results are doubtful; see the notes after them.", "cell": "Number 2 of 6. One cell's values scatter about the glass's.", "atoms_in_the_cell": {"B": 18, "N": 6, "O": 54, "Si": 18}, "structure": {"method": "A learned potential's quench, last relaxed in r²SCAN+rVV10 by our DFT code.", "cubic_cell_side_angstrom": 10.84, "positions_angstrom": {"B": [[0.59, 0.13, 1.8], [5.18, 3.75, 2.45], [4.44, 1.67, 7.87], [10.24, 6.12, 3.59], [10.52, 1.6, 3.54], [1.66, 2.63, 4.89], [4.86, 10.2, 1.01], [8.96, 7.77, 7.21], [7.91, 8.67, 2.95], [1.41, 4.65, 6.39], [9.27, 2.97, 7.3], [4.13, 3.12, 4.6], [4.29, 3.89, 0.05], [3.01, 6.57, 2.49], [3.15, 8.3, 7.57], [8.87, 2.62, 5.05], [8.98, 0.84, 10.05], [3.43, 1.14, 5.87]], "N": [[1.94, 4.48, 7.74], [5.05, 3.77, 1.06], [8.93, 3.81, 8.17], [1.06, 9.65, 2.09], [2.48, 7.85, 2.9], [3.06, 2.33, 5.18]], "O": [[2.36, 5.35, 2.6], [9.29, 0.72, 8.57], [1.24, 2.7, 9.69], [3.25, 6.97, 7.87], [4.61, 1.09, 6.64], [7.74, 8.04, 10.26], [2.67, 0.02, 5.78], [6.82, 5.7, 5.3], [10.28, 7.99, 0.06], [4.16, 3.22, 3.24], [7.58, 7.41, 3.41], [9.69, 5.59, 10.0], [5.26, 6.95, 10.26], [5.49, 8.96, 1.07], [1.18, 6.04, 6.28], [0.29, 10.69, 6.92], [3.72, 10.35, 1.79], [0.82, 3.37, 1.3], [6.31, 4.23, 3.12], [1.13, 3.8, 5.38], [3.52, 4.09, 9.86], [3.1, 8.34, 0.32], [0.88, 6.85, 8.95], [10.62, 5.09, 2.82], [10.42, 0.69, 2.55], [6.4, 7.79, 8.02], [4.24, 6.59, 1.84], [9.36, 2.25, 3.86], [7.21, 5.63, 9.22], [5.1, 3.68, 5.39], [0.82, 9.23, 4.8], [9.42, 8.87, 7.82], [7.7, 9.7, 3.87], [6.21, 9.53, 6.13], [5.4, 1.8, 8.82], [9.34, 5.84, 4.6], [9.23, 10.34, 10.61], [0.9, 1.77, 4.15], [1.01, 5.93, 0.55], [5.26, 0.33, 0.17], [9.81, 1.87, 10.66], [4.16, 9.19, 7.75], [9.02, 6.5, 7.58], [8.31, 7.98, 5.86], [3.17, 2.09, 8.13], [7.68, 3.23, 5.2], [1.17, 0.84, 0.78], [10.58, 7.43, 3.35], [8.45, 8.89, 1.77], [1.95, 8.7, 7.08], [6.35, 10.26, 8.73], [8.63, 10.63, 6.15], [9.6, 2.32, 6.21], [7.61, 1.24, 10.21]], "Si": [[2.63, 9.14, 1.69], [0.03, 6.63, 10.31], [6.49, 4.2, 4.73], [1.02, 4.89, 1.79], [7.66, 9.59, 5.46], [0.95, 8.5, 3.37], [6.21, 0.72, 9.72], [9.62, 10.49, 7.46], [8.91, 8.87, 0.21], [6.67, 7.12, 9.49], [2.45, 3.32, 8.86], [1.44, 9.91, 6.12], [7.98, 6.66, 4.77], [4.56, 7.66, 0.66], [5.76, 9.23, 7.67], [8.72, 5.32, 8.74], [1.81, 6.2, 7.81], [0.47, 2.2, 0.18]]}}, "density": {"method": "The volume that VASP's r²SCAN+rVV10 gave after the learned potential's quench.", "known_error": "It was 4% from the measured density (root mean square) in 45 oxide glasses and dense films.", "g_per_cm3": 2.15}, "thermal_conductivity": {"method": "Calculated by the harmonic theory of Allen and Feldman, in r²SCAN+rVV10 without spin, by our plane-wave PAW DFT code. That relaxed the cell's atoms again at its volume, to 0.003 eV/Å, and found its force constants by perturbation theory, at 500 eV and Γ. They were interpolated to 4×4×4 wavevectors, with the long-ranged forces of the Born charges. A mode's diffusivity sums its couplings to the others by the heat flux, and we gave that sum's delta function a Gaussian's standard deviation of 1.8 meV, which is four spacings of the lower half of the modes. The modes have Bose–Einstein statistics, and the structure is frozen at every temperature. Anharmonicity, the long free paths of sound waves, any electrons' heat and a film's interfaces are left out.", "known_error": "It usually reads low, and it failed its check on films. For about 55 bulk oxide glasses at room temperature, it gave a median 0.8 of the measured value, and 0.65 to 1.1 for eight in ten. About a quarter of those were measured as diffusivities, which we multiplied by our own heat capacities. For 19 oxide and nitride films the median was 0.8 too, but that range was 0.5 to 1.6, and it predicted the changes between one laboratory's films no better than assuming none. In–Zn and In–Ga–Zn oxides read 0.45 to 0.75, and no oxide of Hf or Zr could be checked. Other temperatures are nearly unchecked, and the cold values can be much lower still, as Si₃N₄'s was at 100 K.", "at_300_k_w_per_m_k": 0.737, "along_x_y_and_z_at_300_k_w_per_m_k": [0.773, 0.674, 0.765], "by_temperature_w_per_m_k": {"100 K": 0.363, "150 K": 0.501, "200 K": 0.602, "250 K": 0.678, "300 K": 0.737, "400 K": 0.823, "500 K": 0.881, "600 K": 0.921}}, "dielectric_response": {"method": "Perturbation theory in r²SCAN+rVV10 by our DFT code, on a shifted 2×2×2 mesh, with the ions' part from the harmonic modes at Γ. One soft mode can dominate that part in a cell.", "known_error": "These weren't themselves checked against measurements. In 356 oxide cells both constants were a median 2% above those of a method in VASP, whose static constant erred by about 25% against measured oxides. That one was 1.6 to 1.8 times too high for five of nine films with much La or Zr, and only 0.4 to 0.6 of the four highest measured constants, those of Nb₂O₅, SrTa₂O₆, LaLuO₃ and a bismuth borate.", "electronic_dielectric_constant": 2.3, "static_dielectric_constant": 4.0, "mean_born_charges_e": {"B": 2.2, "N": -1.82, "O": -1.61, "Si": 3.22}}, "notes_on_the_results": {"caution": ["In this cell, as last relaxed in r²SCAN+rVV10 by our DFT code, boron has only two neighbours within 2 Å at 2 of 18 sites. The learned potential's fast quench often leaves such atoms, which a real glass needn't have. In r²SCAN+rVV10, cells with them typically have a harmonic mode at 1,800 to 2,100 cm⁻¹, which cells without them lack."]}, "run_times": ["r²SCAN+rVV10 relaxation, perturbation theory with a field and Allen–Feldman sums in our DFT code (96 atoms): 302 s on 16 vCPUs (AMD EPYC)."]}